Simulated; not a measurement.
{"formula": "MgHf2Ga2", "space_group": "P4/mbm", "property": "orbital make-up of the electronic states", "method": {"name": "r²SCAN, with Löwdin's projections of the states", "program": "our DFT code", "known_error": "In our tests on 61 crystals, our DFT code and VASP agreed within 0.05 eV on a centre and 1 point on a share nine times in ten, but another choice of orbitals often changes a share by 10 to 60% of itself, and typically moves a centre by 0.1 eV, or by 0.3 for an early metal's d and 0.7 for a metal's p."}, "notes": ["Our DFT code projects the states on free atoms' orbitals, made orthogonal by Löwdin's method, and our own script averages over energy, so counts and shares are approximate.", "A shell's centre is the mean energy of the middle 80% of its filled states, over all its element's atoms, and its marks are the means around their 10% and 90% points. Its count includes its share of the bonds, so a formally empty shell has one too.", "Energies are from the Fermi level, and states are counted down to −17 eV. A shell may have gaps between its marks, so its centre is a mean and needn't be a level. Weight in a distant band can pull a mark far out, and the centre too.", "Densities of states are of both spins, and are converged to about 5%, except beside narrow peaks and in dips. Those at the Fermi level are averaged over about 0.1 eV, so beside a steep edge they take in its tail.", "The rest of the states lies in shells that aren't named, such as most elements' outer s, or in no orbital, as between the atoms. Most metals' empty p shells aren't projected on, so their neighbours' counts and shares take in part of that weight.", "These states are calculated without spin–orbit coupling, which would split Hf 5d."], "structure": {"cell": {"a": 6.973, "c": 3.838}, "sites": [["Mg", "2a", 0, 0, 0], ["Hf", "4h", 0.1766, 0.6766, 0.5], ["Ga", "4g", 0.3754, 0.8754, 0]], "relaxed_in": "r²SCAN", "starting_structure": "a calculated one from the Alexandria database"}, "values": {"filled_shells": {"Hf 5d": {"electrons_per_atom": 3.2, "centre_eV": -2.06, "lower_mark_eV": -5.8, "upper_mark_eV": -0.5}, "Ga 4s": {"electrons_per_atom": 1.1, "centre_eV": -7.11, "lower_mark_eV": -9.3, "upper_mark_eV": -3.5}, "Ga 4p": {"electrons_per_atom": 2.7, "centre_eV": -2.87, "lower_mark_eV": -6.5, "upper_mark_eV": -1.0}}, "states_at_the_fermi_level_per_eV_per_atom": 0.33, "mean_states_per_eV_per_atom_in_ranges_from_the_fermi_level": {"−1.5 to 0 eV": 0.55, "−0.3 to 0 eV": 0.27, "0 to 0.3 eV": 0.33, "0 to 1.5 eV": 0.64}, "shares_at_the_fermi_level_percent": {"Hf 5d": 75, "Ga 4p": 20, "the rest": 5}, "states_at_the_fermi_level_per_eV_per_atom_of_its_element": {"Hf 5d": 0.61, "Ga 4s": 0.004, "Ga 4p": 0.16}}, "ground_state": {"method": "r²SCAN", "program": "our DFT code", "energy_above_hull_meV_per_atom": 38, "magnetic_order": "none"}, "notes_on_the_results": {"notes": ["Within 1.5 eV of the Fermi level the density of states, per eV and atom and averaged over about 0.1 eV, is highest (1.08) at +1.20 eV. It stays above half of that from +0.48 to +1.38 eV. Within 1.5 eV of the Fermi level it is lowest (0.26) at −0.20 eV."]}, "run_times": {"this_property": ["Our DFT code, r²SCAN single point with density of states (10 atoms, 225 k-points, 1,700-point k-mesh for the density of states): 47 s on 16 vCPUs (Intel Xeon)."]}}